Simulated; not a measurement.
{"formula": "In2GaVO6", "space_group": "R3", "property": "altermagnetism and spin splitting", "method": {"name": "r²SCAN+U (U = 1 eV on V)", "program": "dft", "known_error": "Its classing of a given order agreed with a second analysis for all 137 antiferromagnets in our tests, so it is as sure as the calculated order and structure."}, "notes": ["These values belong to the calculated collinear order, which may well not be the real one, and another order would have others.", "The remaining notes are on the crystal's structure and ground state.", "In our tests on oxides, the gap in r²SCAN with a U missed measured ones by 0.5 eV on average, and was about as often too wide as too narrow.", "r²SCAN+U can choose the wrong magnetic order, or give one to a crystal that really has none."], "values": {"is_altermagnet": false, "largest_spin_moment_within_a_sphere_μB": 1.54}, "structure": {"cell": {"a": 5.274, "c": 13.899}, "sites": [["In", "3a", 0, 0, 0], ["In", "3a", 0, 0, 0.4988], ["Ga", "3a", 0, 0, 0.2159], ["V", "3a", 0, 0, 0.7142], ["O", "9b", 0.0523, 0.7046, 0.2823], ["O", "9b", 0.0551, 0.3538, 0.7838]], "relaxed_in": "r²SCAN+U (U = 1 eV on V)", "starting_structure": "a calculated one from the Alexandria database"}, "ground_state": {"method": "r²SCAN+U", "program": "dft", "energy_above_hull_meV_per_atom": 51, "magnetic_order": "antiferromagnetic"}, "notes_on_the_results": {"notes": ["In the calculated order, spins are opposed in 2/3 of the V–V pairs at 5.27 Å and in 1/3 at 5.54 Å. The real crystal's pattern can be another.", "It isn't an altermagnet, since a translation takes one spin's atoms to the other's, which makes the two spins' bands the same at every k-point. None of the orders that were searched is one."]}}